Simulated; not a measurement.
{"formula": "CaB4S7", "space_group": "Pmn2_1", "property": "elastic stiffness", "method": {"name": "r²SCAN, from the stresses under strains of about 1% with the atoms relaxed, at 0 K", "program": "dft", "known_error": "In our tests of r²SCAN on semiconductors and insulators without moments, the bulk modulus was typically 6% from the measured one (167 crystals), and the shear modulus 4%, mostly too high (57)."}, "notes": ["The constants are the independent ones, in Voigt's notation, with x along a and y in the plane of a and b.", "The first three moduli are a polycrystal's, as Hill's means of Reuss's and Voigt's bounds, and they give the sound speeds and the Debye temperature. The hydrostatic bulk modulus is a single crystal's, in the limit of zero pressure. The minimum conductivity is Cahill's estimate of what vibrations alone would carry in the same solid fully disordered, at high temperature, and isn't the crystal's.", "An elastically stable crystal can still have unstable vibrations.", "The remaining notes are on the crystal's structure and ground state.", "The gap in r²SCAN is typically 20 to 30% too narrow, by our tests."], "structure": {"cell": {"a": 13.165, "b": 5.469, "c": 5.27}, "sites": [["Ca", "2a", 0, 0.1569, 0], ["B", "4b", 0.1228, 0.6694, 0.3721], ["B", "4b", 0.2475, 0.1744, 0.389], ["S", "2a", 0, 0.8238, 0.4878], ["S", "4b", 0.1232, 0.3328, 0.4668], ["S", "4b", 0.1255, 0.7124, 1.0106], ["S", "4b", 0.2402, 0.8385, 0.5111]], "relaxed_in": "r²SCAN", "starting_structure": "a calculated one from the Alexandria database"}, "values": {"bulk_modulus_GPa": 59.4, "shear_modulus_GPa": 48.2, "young_modulus_GPa": 114, "poisson_ratio": 0.18, "elastically_stable": true, "elastic_constants_GPa": {"C11": 114, "C12": 26.0, "C13": 24.4, "C22": 147, "C23": 11.0, "C33": 153, "C44": 43.5, "C55": 42.6, "C66": 41.9}, "density_g_per_cm3": 2.69, "hydrostatic_bulk_modulus_GPa": 59.2, "bulk_modulus_bounds_GPa": [59.2, 59.6], "shear_modulus_bounds_GPa": [47.3, 49.1], "universal_anisotropy_index": 0.2, "bulk_over_shear_modulus": 1.23, "young_moduli_along_x_y_z_GPa": [106, 141, 147], "linear_compressibilities_along_x_y_z_per_TPa": [6.5, 5.26, 5.14], "longitudinal_sound_speed_km_per_s": 6.78, "transverse_sound_speed_km_per_s": 4.23, "mean_sound_speed_km_per_s": 4.66, "debye_temperature_K": 553, "minimum_lattice_thermal_conductivity_W_per_m_K": 1.3}, "ground_state": {"method": "r²SCAN", "program": "dft", "energy_above_hull_meV_per_atom": 43, "magnetic_order": "none"}, "run_times": {"this_property": ["r²SCAN relaxation in a fixed cell for the elastic constants, 7 runs (24 atoms, 60 k-points): from 11 s (1 step) to 36 s (6 steps) on 16 vCPUs (AMD EPYC), summing to 3.1 min."]}}